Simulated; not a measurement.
{"material": "amorphous TiO₂", "defect": "Ag in place of Ti", "method": "These results are calculated by density functional theory, in the hybrid HSE06 unless a key names another functional. The film is modelled by 6 periodic cells, with no surface, which were chosen from 8 for a low energy and a wide gap. First the learned potential PET-MAD-S 1.6 quenched them from the melt at about 50 K/ps, with springs to keep hot anions from pairing. r²SCAN then aged each by keeping whichever of over 100 local disturbances lowered it, and r²SCAN+rVV10 relaxed it to zero stress. Plain r²SCAN then relaxed its atoms once more. Each site is a random Ti atom of a cell. The film only relaxes about the defect, and isn't melted or annealed with it, so an impurity that was there during growth may be bonded otherwise. Our plane-wave PAW DFT code relaxed each charge at fixed volume and spin, first in r²SCAN (500 eV) from distorted starts and from the neighbouring charges' structures, and then in HSE06 (450 eV) from the best of those, at Γ. Spin–orbit coupling and zero-point motion are left out. Charged cells have Kumagai and Oba's correction, and vertical levels that of Gake et al., both in our own code, with the film's dielectric constants from perturbation theory in r²SCAN, at Γ in one to three of its cells.", "known_error": "In our tests, mostly on vacancies, H and main-group guests in oxides and nitrides, a site's thermodynamic level in HSE06 moved by 0.05 eV in VASP at the same structures (root mean square), by 0.2 in a cell four times as large, and by 0.2 with 60% more starts, which moved a mean of six sites by 0.1. Most hardly moved, and a few by 1 eV or more. Those starts moved HSE06's vertical levels by 0.4 eV, and formation energies in both HSE06 and r²SCAN by 0.2, apart from two sites in Si₃N₄. Where we compared them, HSE06's gaps of such cells lay from about 1.5 eV under measured ones (SiO₂ and AlN) to about 1 over (Nb₂O₅), so whether a level near an edge is in a real film's gap isn't settled.", "check_against_measurements": "In HSE06, eleven vertical levels in amorphous oxides were 0.9 eV from measured absorption, photoemission and detrapping energies (root mean square), which misses our bar of 0.6, though an absorption also has the attraction that these leave out. The error in a change was 1.2 eV, against 2.1 for predicting none. HSE06's thermodynamic levels in two silicate glasses failed against redox potentials in melts: under 80% of pairs were in order, and changes were worse than predicting none. A melt compensates each charge and these cells don't, and the errors follow the defect's charge, by about 1 eV for each unit.", "definitions": "A level is the Fermi level at which two relaxed charges are equal in energy, whatever barrier lies between them. A vertical level keeps the atoms of its first charge, and has no attraction between electron and hole. Each method's edges are its own highest filled and lowest empty levels of the same cell with nothing added. They can be tail states, and they and the film's own traps can lie on the miscoordinated atoms that a fast quench leaves. U is the level at which a charge gains an electron less that at which it loses one. It is given only at sites where every carrier is on or beside the defect, and the spin on the Ag changes in both steps with no bond between anions made or broken, so its mean needn't be the difference of the mean levels. A carrier counts as spread if under about half of it lies in a sphere of 15 atoms' volume. So small a cell can't hold a shallow, hydrogen-like state. A state with no unpaired electron is spin-restricted. Each method has its own state of each charge, which is the lowest that it found, except that one with a spread carrier has to be 0.7 eV lower to count, and one with a carrier trapped elsewhere 0.5 eV. Charges that weren't tried can be lower, as the film itself can trap further carriers. A bond is any contact within 0.45 Å of the covalent radii's sum that no third atom bridges at over 80°. Formation energies have the Fermi level at the method's own valence edge, and exchange atoms with fcc Ag and ω-Ti. They leave out what the glass itself gained, where undoing the defect shows a gain. If the Ag held all the change, its formal valence would be the charge plus 4. An atom's spin or share is that in its Voronoi cell.", "charges_tried": ["0", "−1", "−2", "−3"], "site": "3 of 6", "place_angstrom": [8.69, 4.97, 8.52], "bonds_of_the_Ti_that_was_there_in_r2scan": "O at 1.75, O at 1.86, O at 1.89, O at 1.97, O at 2.05 Å", "the_host_cells_atoms_by_number_of_bonds_in_r2scan": {"O": {"2": 15, "3": 51, "4": 6}, "Ti": {"5": 11, "6": 23, "7": 2}}, "structure_before_relaxing_made_from_the_r2scan_host": {"lattice_angstrom": [[10.487, 0.106, 0.014], [0.114, 10.981, 0.241], [0.017, 0.239, 10.713]], "positions_angstrom": {"O1": [6.76, 10.45, 10.22], "O2": [5.53, 4.83, 2.28], "O3": [4.77, 5.55, 10.15], "O4": [4.25, 8.07, 8.54], "O5": [6.57, 1.28, 1.33], "O6": [2.35, 3.66, 6.35], "O7": [2.44, 10.53, 4.53], "O8": [7.01, 5.62, 9.1], "O9": [0.89, 9.74, 0.11], "O10": [2.96, 9.18, 2.09], "O11": [5.14, 6.14, 7.32], "O12": [2.54, 11.28, 7.85], "O13": [1.26, 11.02, 2.43], "O14": [10.51, 5.24, 1.99], "O15": [5.25, 8.4, 5.93], "O16": [8.03, 5.24, 6.68], "O17": [10.33, 3.77, 10.89], "O18": [1.51, 1.32, -0.18], "O19": [10.34, 4.93, 7.31], "O20": [3.52, 6.74, 1.22], "O21": [10.3, 7.32, 6.8], "O22": [0.78, 2.41, 7.95], "O23": [7.03, 9.34, 4.1], "O24": [3.74, 6.77, 4.85], "O25": [6.07, 3.58, 7.82], "O26": [4.7, 3.18, 0.64], "O27": [0.74, 2.7, 3.22], "O28": [9.84, 6.08, 9.46], "O29": [2.83, 9.12, 6.83], "O30": [0.33, 7.08, 0.6], "O31": [8.21, 10.33, 1.95], "O32": [8.21, 3.77, 2.57], "O33": [4.35, 1.87, 6.59], "O34": [9.52, 1.55, 1.7], "O35": [2.28, 6.34, 6.64], "O36": [9.49, 0.78, 10.05], "O37": [1.32, 7.17, 3.48], "O38": [3.7, 0.89, 0.93], "O39": [1.83, 5.41, 9.43], "O40": [3.73, 10.24, 10.18], "O41": [3.15, 4.97, 3.31], "O42": [10.23, 10.97, 6.58], "O43": [1.46, 1.49, 5.5], "O44": [0.58, 9.13, 5.17], "O45": [6.75, 1.93, 5.93], "O46": [3.51, 2.12, 3.72], "O47": [2.32, 4.02, 0.86], "O48": [6.95, 8.31, 8.52], "O49": [8.75, 9.08, 10.48], "O50": [0.47, 4.95, 4.96], "O51": [6.54, 6.06, 4.81], "O52": [5.69, 9.83, 1.75], "O53": [7.14, 3.56, 0.11], "O54": [5.52, 7.39, 3.0], "O55": [8.14, 7.61, 2.1], "O56": [1.34, 7.93, 8.83], "O57": [5.59, 1.83, 9.49], "O58": [9.43, 2.62, 5.8], "O59": [5.1, 4.12, 5.14], "O60": [5.49, 11.17, 4.68], "O61": [5.88, 7.73, 0.26], "O62": [5.42, 10.62, 7.65], "O63": [3.34, 3.02, 9.01], "O64": [6.24, 2.22, 3.41], "O65": [7.73, 0.83, 7.91], "O66": [9.6, 9.26, 8.29], "O67": [8.37, 7.79, 5.57], "O68": [8.86, 3.25, 8.81], "O69": [8.22, 0.63, 4.18], "O70": [10.38, 9.05, 2.5], "O71": [9.11, 6.4, 3.88], "O72": [7.87, 10.01, 6.6], "Ti73": [10.1, 7.09, 2.41], "Ti74": [6.88, 0.27, 3.06], "Ti75": [0.61, 5.41, 10.81], "Ti76": [2.98, 2.71, 10.76], "Ti77": [8.49, 1.1, 5.98], "Ti78": [5.48, 0.38, 0.22], "Ti79": [4.95, 5.67, 3.89], "Ti80": [7.42, 7.51, 3.91], "Ti81": [9.43, 6.11, 5.74], "Ti82": [3.8, 7.49, 6.71], "Ti83": [4.58, 8.16, 1.65], "Ti84": [1.9, 1.37, 3.67], "Ti85": [1.07, 6.27, 8.04], "Ti86": [3.83, 9.94, 8.34], "Ti87": [7.85, 9.9, 8.75], "Ti88": [0.51, 3.39, 6.18], "Ti89": [2.47, 10.56, 0.81], "Ti90": [1.44, 9.22, 3.44], "Ti91": [6.04, 1.59, 7.64], "Ti92": [1.59, 10.61, 6.23], "Ti93": [5.01, 2.14, 4.78], "Ti94": [0.11, 8.61, 9.93], "Ti95": [6.15, 4.94, 6.49], "Ti96": [5.8, 7.1, 9.22], "Ti97": [2.7, 2.28, 7.46], "Ti98": [3.92, 4.97, 1.14], "Ti99": [9.79, -0.08, 1.13], "Ti100": [6.17, 9.84, 5.77], "Ti101": [9.58, 9.05, 6.4], "Ti102": [9.91, 3.35, 2.09], "Ti103": [5.78, 3.96, 9.72], "Ti104": [6.61, 3.27, 1.87], "Ti105": [2.11, 5.84, 4.5], "Ti106": [7.34, 8.94, 0.95], "Ti107": [10.29, 2.3, 9.58], "Ag108": [8.69, 4.97, 8.52]}}, "gap_in_hse06_ev": 4.27, "gap_in_r2scan_ev": 3.01, "levels": [{"charges": "0/−1", "above_valence_edge_in_hse06_ev": 1.78, "below_conduction_edge_in_hse06_ev": 2.49, "above_valence_edge_in_r2scan_ev": 1.19, "notes_on_hse06": ["Here a carrier lies mainly on the film's atoms beyond the defect's first neighbours at charge 0, in a trap that the film has anyway or that the defect made."]}, {"charges": "−1/−2", "above_valence_edge_in_hse06_ev": 2.14, "below_conduction_edge_in_hse06_ev": 2.13, "above_valence_edge_in_r2scan_ev": 1.16}, {"charges": "−2/−3", "above_valence_edge_in_hse06_ev": 2.14, "below_conduction_edge_in_hse06_ev": 2.13, "above_valence_edge_in_r2scan_ev": 1.54}, {"charges": "−1/−3", "above_valence_edge_in_hse06_ev": 2.14, "below_conduction_edge_in_hse06_ev": 2.13, "above_valence_edge_in_r2scan_ev": 1.35}], "vertical_levels": [{"from_charge": "−1", "to_charge": "0", "above_valence_edge_in_hse06_ev": 0.54, "below_conduction_edge_in_hse06_ev": 3.73}, {"from_charge": "−2", "to_charge": "−1", "above_valence_edge_in_hse06_ev": 0.71, "below_conduction_edge_in_hse06_ev": 3.56}, {"from_charge": "−2", "to_charge": "−3", "above_valence_edge_in_hse06_ev": 3.29, "below_conduction_edge_in_hse06_ev": 0.98}, {"from_charge": "−3", "to_charge": "−2", "above_valence_edge_in_hse06_ev": 0.67, "below_conduction_edge_in_hse06_ev": 3.6}], "states_in_hse06": [{"charge": "0", "unpaired_electrons": 1, "carriers": "some trapped elsewhere in the film", "lowest_of_the_charges_tried_at_fermi_levels": "below 1.78 eV", "formation_energy_in_r2scan_ev": 10.81, "bonds_of_the_added_Ag": "O at 2.00, O at 2.07, O at 2.18, O at 2.21 Å", "new_bonds_between_anions": ["O65–O68 at 1.41 Å"], "atoms_with_most_spin": [{"atom": "Ag108", "spin": 0.52}, {"atom": "O8", "spin": 0.14, "from_the_added_atom_angstrom": 2.0, "bonds": "Ti at 1.86, Ti at 1.98, Ag at 2.00 Å"}, {"atom": "O16", "spin": 0.11, "from_the_added_atom_angstrom": 2.2, "bonds": "Ti at 1.85, Ti at 1.87, Ag at 2.18 Å"}, {"atom": "O19", "spin": 0.1, "from_the_added_atom_angstrom": 2.1, "bonds": "Ti at 1.85, Ti at 2.07, Ag at 2.07, Ti at 2.23 Å"}], "trapped_pairs": [{"what": "two holes, in a new bond", "mainly_on": [{"atom": "O65", "from_the_added_atom_angstrom": 4.1, "bonds": "O at 1.41, Ti at 2.11, Ti at 2.25, Ti at 2.30 Å"}, {"atom": "O68", "from_the_added_atom_angstrom": 2.9, "bonds": "O at 1.41, Ti at 1.90 Å"}]}], "other_minima": [{"uncorrected_energy_over_this_in_hse06_ev": 0.51, "unpaired_electrons": 1, "carriers": "on or beside the defect"}], "unpaired_electrons_tried_in_either_method": [1, 3], "starts": {"HSE06": 4, "r²SCAN": 23}, "largest_force_ev_per_angstrom": 0.018, "relaxed_positions_of_atoms_that_moved_over_0.15_angstrom": {"O1": [6.9, 10.48, 10.29], "O3": [4.63, 5.62, 10.17], "O6": [2.21, 3.53, 6.41], "O8": [6.83, 5.71, 9.3], "O9": [0.96, 9.57, 0.12], "O11": [5.23, 6.23, 7.22], "O13": [1.17, 10.89, 2.35], "O14": [10.3, 5.14, 1.86], "O15": [5.39, 8.52, 5.97], "O16": [8.01, 5.17, 6.49], "O17": [10.21, 3.84, 10.55], "O19": [10.36, 4.98, 7.47], "O20": [3.79, 6.55, 1.89], "O23": [7.17, 9.44, 4.22], "O24": [3.7, 6.98, 4.78], "O27": [0.68, 2.52, 2.88], "O28": [10.09, 6.55, 9.53], "O30": [0.7, 6.98, 0.77], "O32": [8.24, 3.45, 2.46], "O34": [9.68, 1.48, 0.96], "O35": [2.42, 6.3, 6.69], "O36": [9.5, 0.32, 9.76], "O41": [3.1, 4.87, 3.71], "O43": [1.33, 1.38, 5.3], "O45": [6.72, 1.73, 5.99], "O48": [7.13, 8.44, 8.76], "O49": [8.94, 9.1, 10.72], "O54": [5.65, 7.58, 3.1], "O56": [1.55, 7.99, 8.84], "O65": [8.0, 1.18, 8.05], "O66": [9.69, 9.13, 8.38], "O67": [8.35, 7.84, 5.72], "O68": [8.53, 2.28, 8.75], "O72": [7.92, 10.19, 6.89], "Ti79": [4.84, 5.84, 3.71], "Ti87": [8.25, 10.18, 9.0], "Ti88": [0.39, 3.45, 6.4], "Ti91": [5.83, 1.77, 7.57], "Ti94": [0.21, 8.31, 9.96], "Ti95": [6.15, 4.99, 6.35], "Ti96": [5.91, 7.33, 9.22], "Ti97": [2.56, 2.22, 7.57], "Ti99": [9.83, -0.4, 0.97], "Ti100": [6.25, 9.98, 5.9], "Ti102": [9.88, 3.22, 1.79], "Ti105": [2.11, 5.85, 4.71], "Ti107": [10.15, 2.06, 9.72], "Ag108": [8.62, 5.19, 8.59]}}, {"charge": "−1", "unpaired_electrons": 0, "carriers": "on or beside the defect", "lowest_of_the_charges_tried_at_fermi_levels": "above 1.78 eV and below 2.14 eV", "formation_energy_in_r2scan_ev": 12.0, "correction_included_in_hse06_ev": 0.0, "bonds_of_the_added_Ag": "O at 2.22, O at 2.30, O at 2.45, O at 2.50, O at 2.52, O at 2.53, O at 2.56 Å", "new_bonds_between_anions": ["O65–O68 at 1.41 Å"], "other_minima": [{"uncorrected_energy_over_this_in_hse06_ev": 0.6, "unpaired_electrons": 0}, {"uncorrected_energy_over_this_in_hse06_ev": 0.77, "unpaired_electrons": 2}], "unpaired_electrons_tried_in_either_method": [0, 2], "starts": {"HSE06": 3, "r²SCAN": 26}, "largest_force_ev_per_angstrom": 0.031, "relaxed_positions_of_atoms_that_moved_over_0.15_angstrom": {"O1": [6.93, 10.48, 10.34], "O3": [4.56, 5.72, 10.2], "O6": [2.21, 3.54, 6.4], "O7": [2.45, 10.45, 4.39], "O8": [6.76, 5.82, 9.22], "O9": [0.99, 9.56, 0.14], "O11": [5.17, 6.19, 7.15], "O13": [1.18, 10.89, 2.35], "O14": [10.26, 5.15, 1.84], "O15": [5.39, 8.5, 5.95], "O16": [8.01, 5.16, 6.45], "O17": [10.24, 3.81, 10.58], "O18": [1.55, 1.19, -0.28], "O19": [10.38, 5.02, 7.41], "O20": [3.8, 6.56, 1.91], "O21": [10.45, 7.39, 6.76], "O23": [7.19, 9.44, 4.23], "O24": [3.68, 7.0, 4.75], "O27": [0.68, 2.52, 2.89], "O28": [10.1, 6.58, 9.48], "O30": [0.7, 6.98, 0.77], "O32": [8.23, 3.44, 2.42], "O34": [9.69, 1.47, 0.97], "O36": [9.55, 0.29, 9.78], "O41": [3.11, 4.86, 3.71], "O43": [1.36, 1.37, 5.3], "O45": [6.72, 1.73, 6.0], "O48": [7.09, 8.53, 8.75], "O49": [8.94, 9.07, 10.72], "O51": [6.43, 6.12, 4.7], "O52": [5.76, 9.89, 1.87], "O54": [5.66, 7.6, 3.11], "O56": [1.56, 8.0, 8.83], "O57": [5.53, 1.63, 9.42], "O61": [5.84, 7.84, 0.37], "O65": [7.97, 1.13, 8.06], "O66": [9.69, 9.14, 8.38], "O67": [8.33, 7.83, 5.76], "O68": [8.51, 2.22, 8.79], "O72": [7.91, 10.19, 6.87], "Ti79": [4.83, 5.86, 3.7], "Ti82": [3.91, 7.51, 6.6], "Ti83": [4.65, 8.24, 1.78], "Ti87": [8.2, 10.12, 8.98], "Ti88": [0.38, 3.5, 6.39], "Ti91": [5.79, 1.77, 7.57], "Ti94": [0.21, 8.3, 9.95], "Ti95": [6.19, 4.98, 6.33], "Ti96": [5.88, 7.39, 9.27], "Ti97": [2.53, 2.22, 7.56], "Ti99": [9.86, -0.4, 0.97], "Ti100": [6.24, 9.97, 5.88], "Ti102": [9.9, 3.22, 1.8], "Ti103": [5.78, 4.28, 9.65], "Ti105": [2.09, 5.85, 4.7], "Ti107": [10.17, 2.01, 9.72], "Ag108": [8.62, 4.66, 8.85]}}, {"charge": "−2", "unpaired_electrons": 1, "carriers": "on or beside the defect", "formation_energy_in_r2scan_ev": 13.16, "correction_included_in_hse06_ev": 0.02, "bonds_of_the_added_Ag": "O at 2.02, O at 2.08, O at 2.19, O at 2.20, O at 2.31 Å", "atoms_with_most_spin": [{"atom": "Ag108", "spin": 0.53}, {"atom": "O8", "spin": 0.13, "from_the_added_atom_angstrom": 2.0, "bonds": "Ti at 1.86, Ti at 2.00, Ag at 2.02 Å"}, {"atom": "O19", "spin": 0.12, "from_the_added_atom_angstrom": 2.1, "bonds": "Ti at 1.85, Ti at 2.05, Ag at 2.08, Ti at 2.27 Å"}], "unpaired_electrons_tried_in_either_method": [1], "starts": {"HSE06": 1, "r²SCAN": 19}, "largest_force_ev_per_angstrom": 0.042, "relaxed_positions_of_atoms_that_moved_over_0.15_angstrom": {"O6": [2.25, 3.51, 6.37], "O8": [6.86, 5.69, 9.29], "O13": [1.2, 10.92, 2.34], "O14": [10.37, 5.2, 1.91], "O16": [8.02, 5.14, 6.42], "O17": [10.41, 3.91, 10.69], "O19": [10.41, 4.98, 7.47], "O20": [3.76, 6.55, 1.85], "O24": [3.68, 6.96, 4.77], "O27": [0.73, 2.55, 2.88], "O28": [10.12, 6.57, 9.52], "O30": [0.67, 7.06, 0.76], "O32": [8.28, 3.51, 2.48], "O34": [9.65, 1.53, 0.99], "O36": [9.35, 0.41, 9.74], "O41": [3.08, 4.86, 3.69], "O43": [1.31, 1.37, 5.29], "O48": [7.07, 8.44, 8.72], "O49": [8.91, 9.12, 10.72], "O51": [6.42, 6.1, 4.71], "O54": [5.62, 7.56, 3.08], "O56": [1.51, 8.06, 8.81], "O68": [8.78, 2.96, 8.88], "Ti79": [4.82, 5.84, 3.73], "Ti85": [1.17, 6.38, 8.08], "Ti87": [8.15, 10.21, 8.95], "Ti88": [0.41, 3.4, 6.44], "Ti94": [0.16, 8.36, 9.93], "Ti96": [5.9, 7.29, 9.2], "Ti99": [9.77, -0.3, 0.89], "Ti102": [9.94, 3.27, 1.82], "Ti105": [2.08, 5.84, 4.69], "Ti107": [10.04, 2.2, 9.63], "Ag108": [8.69, 5.15, 8.63]}}, {"charge": "−3", "unpaired_electrons": 0, "carriers": "on or beside the defect", "lowest_of_the_charges_tried_at_fermi_levels": "above 2.14 eV", "formation_energy_in_r2scan_ev": 14.71, "correction_included_in_hse06_ev": 0.12, "bonds_of_the_added_Ag": "O at 2.23, O at 2.31, O at 2.40, O at 2.42 Å", "other_minima": [{"uncorrected_energy_over_this_in_hse06_ev": 0.07, "unpaired_electrons": 0}], "unpaired_electrons_tried_in_either_method": [0, 2], "starts": {"HSE06": 2, "r²SCAN": 17}, "largest_force_ev_per_angstrom": 0.014, "relaxed_positions_of_atoms_that_moved_over_0.15_angstrom": {"O2": [5.45, 4.77, 2.46], "O3": [4.76, 5.7, 10.3], "O4": [4.34, 8.04, 8.35], "O6": [2.26, 3.55, 6.45], "O8": [6.21, 5.77, 8.4], "O11": [4.79, 5.97, 6.22], "O14": [10.33, 5.23, 1.87], "O15": [5.42, 8.43, 5.93], "O16": [8.1, 5.1, 6.55], "O17": [10.48, 3.92, 10.69], "O18": [1.65, 1.27, -0.23], "O19": [10.48, 5.01, 7.45], "O20": [3.59, 6.7, 1.6], "O24": [3.49, 7.28, 4.58], "O27": [0.7, 2.59, 2.89], "O28": [10.18, 6.58, 9.51], "O29": [2.83, 9.19, 6.69], "O30": [0.7, 7.09, 0.76], "O32": [8.2, 3.56, 2.27], "O34": [9.67, 1.55, 0.98], "O36": [9.37, 0.39, 9.76], "O39": [1.99, 5.51, 9.42], "O41": [3.19, 4.93, 3.91], "O43": [1.29, 1.44, 5.31], "O45": [6.69, 1.68, 5.92], "O48": [7.07, 8.43, 8.84], "O49": [8.94, 9.13, 10.75], "O51": [6.69, 5.97, 4.7], "O52": [5.74, 9.9, 1.88], "O53": [6.95, 3.84, -0.07], "O54": [5.58, 7.43, 3.19], "O56": [1.54, 8.08, 8.8], "O57": [5.47, 1.7, 9.46], "O59": [5.42, 3.92, 5.14], "O61": [5.81, 7.82, 0.45], "O63": [3.4, 3.14, 9.09], "O66": [9.63, 9.14, 8.38], "O68": [8.8, 2.95, 8.91], "Ti75": [0.77, 5.53, 10.8], "Ti79": [4.88, 5.84, 4.2], "Ti82": [3.8, 7.6, 6.38], "Ti83": [4.6, 8.19, 1.87], "Ti87": [8.18, 10.18, 9.01], "Ti88": [0.4, 3.42, 6.51], "Ti94": [0.2, 8.37, 9.92], "Ti95": [6.29, 4.92, 6.55], "Ti96": [5.78, 7.37, 9.29], "Ti99": [9.79, -0.31, 0.89], "Ti102": [9.93, 3.29, 1.77], "Ti103": [5.58, 4.09, 9.59], "Ti105": [1.98, 5.93, 4.69], "Ti107": [10.06, 2.21, 9.63], "Ag108": [8.44, 5.23, 9.11]}}]}